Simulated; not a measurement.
{"formula": "BaWS4", "space_group": "P2_1/c", "property": "surface energy and band edges", "of": {"face": "(0 1 0)", "termination": "S, with S at 0.88 Å and S at 1.25 Å beneath it as cut"}, "method": {"name": "r²SCAN+rVV10 on a slab, with HSE06 for the band edges that are marked so", "program": "dft", "known_error": "In our tests on ten faces, ionisation energies were on average 0.4 eV off in HSE06 and 0.8 in r²SCAN, and up to 1.1 and 1.7 too low (MgO), and seven faces' affinities 0.3 and 0.4 eV off on average, and up to 0.9 and 1.2; the surface energy is untested."}, "notes": ["The cut breaks 8.4 Ba–S (3.24 to 3.52 Å) bonds per nm², for the two new faces together.", "The slab is bare and stoichiometric. A learned potential (PET-OMat) chose its cut and starting positions, from which r²SCAN+rVV10 relaxed it, with its middle held. A reconstruction may have been missed.", "The values leave out spin–orbit coupling.", "The remaining notes are on the crystal's structure and ground state.", "The gap in r²SCAN+rVV10 is typically 20 to 30% too narrow, by our tests."], "caution": "Some of these results are doubtful; see the notes after them.", "structure": {"cell": {"a": 8.153, "b": 9.485, "c": 10.87, "beta": 126.65}, "sites": [["Ba", "4e", 0.1417, 0.1772, 0.2573], ["W", "4e", 0.3239, 0.6787, 0.2045], ["S", "4e", 0.1069, 0.6442, 0.6227], ["S", "4e", 0.2353, 0.5128, 0.2952], ["S", "4e", 0.331, 0.6058, 0.0177], ["S", "4e", 0.37, 0.2513, 0.1126]], "relaxed_in": "r²SCAN+rVV10", "starting_structure": "a calculated one from the Alexandria database", "slab": {"atoms": 72, "thickness_A": 28.5, "surface_cell": {"a": 8.15, "b": 8.88, "gamma": 79.2}}}, "values": {"surface_energy_J_per_m2": 0.22, "ionisation_energy_eV": 6.48, "electron_affinity_eV": 4.47, "ionisation_energy_hse06_eV": 6.79, "electron_affinity_hse06_eV": 4.23, "gap_at_face_eV": 2.01, "tensile_surface_stress_averaged_over_directions_N_per_m": 0.6, "outer_atoms_move_out_from_slab_middle_A": {"S": 0.02}}, "ground_state": {"method": "r²SCAN+rVV10", "program": "dft", "energy_above_hull_meV_per_atom": 51, "magnetic_order": "none"}, "notes_on_the_results": {"notes": ["Relaxing moves Ba atoms by up to 1.6 Å, so the values are of a face that has rearranged, and may no longer end as it was cut."]}, "run_times": {"this_property": ["The learned potential PET-OMat, first guess at the structure, which DFT may not use (24 atoms): 16 s on 4 vCPUs (AMD EPYC).", "The learned potential PET-OMat, screening and relaxations of candidate slabs, 3 runs (at most 128 atoms): from 2.2 min (1 face) to 8.7 min (17 faces) on 16 vCPUs (Intel Xeon), summing to 15 min.", "r²SCAN+rVV10 relaxation in a fixed cell, 6 runs (4 k-points, cell with vacuum): from 43 s (48 atoms, 5 steps) to 86 s (72 atoms, 7 steps) on 16 vCPUs (Intel Xeon), summing to 5.8 min.", "r²SCAN+rVV10 single point, 12 runs: from 6 s (24 atoms, 24 k-points) to 73 s (72 atoms, 9 k-points, cell with vacuum) on 16 vCPUs (Intel Xeon), summing to 5.9 min.", "r²SCAN+rVV10 single point with band energies, 4 runs: from 8 s (24 atoms, 20 k-points, bands at 1 k-point) to 96 s (72 atoms, 6 k-points, bands at 17 k-points, cell with vacuum) on 16 vCPUs (Intel Xeon), summing to 4.5 min.", "r²SCAN+rVV10 single point with band energies (24 atoms, 12 k-points, bands at 1 k-point): 32 s on 4 vCPUs (Intel Xeon).", "HSE06 single point with band energies (24 atoms, 20 k-points, bands at 1 k-point): 22 s on 32 vCPUs (Intel Xeon).", "HSE06 single point, 3 runs (48 atoms, cell with vacuum): from 54 s (2 k-points) to 95 s (4 k-points) on 16 vCPUs (Intel Xeon), summing to 3.6 min.", "Together these used 9.6 vCPU-hours.", "These runs were for 3 cuts of its faces together."]}}